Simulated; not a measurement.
{"material": "amorphous Ge₃₁Sb₂₃Te₂₄Se₂₂", "family": "selector and phase-change alloys", "design": {"base": "Ge", "second": "Sb", "second_percent": 23, "third": "Te", "third_percent": 24, "fourth": "Se", "fourth_percent": 22}, "nominal_atomic_percent": {"Ge": 31.0, "Sb": 23.0, "Se": 22.0, "Te": 24.0}, "method": "A learned potential (a NEP) cooled 6 melts of about 100 atoms (starting temperature 1200 K) at 0.7 K/ps, under 0.3 GPa, and another, PET-MAD, annealed them. r²SCAN+rVV10 then relaxed each glass's atoms and volume at 0 K. The melts were cooled under a load, which was chosen to bring six trial glasses near their measured densities. So fast a quench leaves more disorder than a real glass has, and the composition may really crystallise or unmix. The cells were relaxed in r²SCAN+rVV10 at one k-point, without spin, first by VASP and then more tightly by our DFT code, which moved a cell's atoms by up to 0.88 Å. The density, the neighbours, the spectrum and HSE06's levels are our DFT code's, of the cells as it left them. The moduli, the formation energy and any dielectric constant are VASP's, of the cells as VASP had left them. A cell counts as relaxed if no force is over 0.15 eV/Å. A learned potential proposes how the ions follow a strain or a field, and directions in which it slides are pinned. That can leave one cell's modulus a fifth too high. The moduli are Voigt's averages, an upper bound. Neighbours are counted within 0.4 Å of the sum of their covalent radii but not across four-membered rings, and their means are over the atoms. The mean bond length averages each kind of bond's median. The formation energy is from the elements' crystals and molecules, whose runs had their own cutoff and k-meshes, with no correction. The electrons' responses are plain r²SCAN's. The spectrum is our DFT code's, of independent electrons on a 2×2×2 mesh, with the empty bands raised by HSE06's shift. Tauc's line is fitted where α is 100,000 to 400,000 per cm. The index is at 1550 nm, from that spectrum alone. The index leaves out the defects' absorption, below the Tauc gap or under 0.25 eV in r²SCAN. A nearly gapless cell's index can be a fifth from the others'. The gap between a cell's HSE06 levels is left out where its gap at Γ in r²SCAN+rVV10 is under 0.25 eV, as such a cell may have a lower state with spin. In plain r²SCAN the mean gap of the cells whose HSE06 gaps are given is 0.44 eV at Γ, but 0.27 eV on the spectrum's mesh, so a gap at Γ can overstate a cell's band gap.", "check_against_measurements": {"summary": "Against measurements on chalcogenide films and glasses, this method's mean error, and its root-mean-square error in a change, were: density 3% low and 4% (32 cases, and 1 with no value); Young's modulus 14% low and 20% (32 cases); index 7% high and 11% (18 cases); dielectric constant κ 4% high and 24% (8 cases, and 2 with no value); Tauc gap 22% low and 29% (27 cases). Over amorphous materials of all sorts, they were 1% high and 2% for 50 bond lengths, and 1% high and 13% for 53 coordination numbers. Between like materials the Tauc gap did no better than predicting no change. There were too few cases to judge dielectric constant κ. No formation energy or thermal conductivity was compared. The check didn't have our DFT code's relaxation, spectra and levels, so the errors with those are untested.", "properties": {"density": {"bar": "met", "least_change_taken_as_resolved": "10%"}, "Young's modulus": {"bar": "missed, with an error in a change of 20%, against a bar of 13% and 44% for predicting no change", "least_change_taken_as_resolved": "22%"}, "refractive index": {"bar": "missed, with an error in a change of 11%, against a bar of 3.5% and 22% for predicting no change", "least_change_taken_as_resolved": "13%"}, "mean bond length": {"bar": "missed, with an error in a change of 2.7% among films, against a bar of 2% and 22% for predicting no change", "least_change_taken_as_resolved": "4%"}, "mean coordination number": {"bar": "missed, with an error in a change of 13% (15% among films), against a bar of 10% and 69% for predicting no change", "least_change_taken_as_resolved": "17%"}}, "failed": {"Tauc gap, between like materials": "an error in a change of 29%, against a bar of 9% and 24% for predicting no change"}}, "density_g_per_cm3": {"mean": 5.407, "standard_error": 0.049, "cells": 6}, "youngs_modulus_gpa": null, "refractive_index": {"mean": 4.448, "standard_error": 0.11, "cells": 6}, "tauc_gap_ev": {"mean": 0.554, "standard_error": 0.056, "cells": 6}, "mean_coordination": {"mean": 2.917, "standard_error": 0.028, "cells": 6}, "mean_bond_length_angstrom": {"mean": 2.659, "standard_error": 0.009, "cells": 6}, "formation_energy_ev_per_atom": {"mean": -0.009, "standard_error": 0.003, "cells": 6}, "reuss_lower_bound_on_youngs_modulus_gpa": null, "neighbours": {"Ge": {"Ge": {"number": 0.839, "median_distance_angstrom": 2.512}, "Sb": {"number": 0.478, "median_distance_angstrom": 2.711}, "Se": {"number": 1.161, "median_distance_angstrom": 2.459}, "Te": {"number": 1.161, "median_distance_angstrom": 2.686}}, "Sb": {"Ge": {"number": 0.645, "median_distance_angstrom": 2.711}, "Sb": {"number": 1.029, "median_distance_angstrom": 2.913}, "Se": {"number": 0.601, "median_distance_angstrom": 2.646}, "Te": {"number": 0.884, "median_distance_angstrom": 2.884}}, "Se": {"Ge": {"number": 1.636, "median_distance_angstrom": 2.459}, "Sb": {"number": 0.629, "median_distance_angstrom": 2.646}}, "Te": {"Ge": {"number": 1.5, "median_distance_angstrom": 2.686}, "Sb": {"number": 0.847, "median_distance_angstrom": 2.884}}}, "spectrum": {"note": "Near and below the gap it includes the defect states that so fast a quench leaves. There one cell's transition can dominate, and so coarse a mesh can exaggerate it. Points that those lowest transitions dominate are left out.", "photon_energy_ev": [0.1, 1.1, 1.6, 2.1, 2.6, 3.1, 3.6], "epsilon_2": [0.0, 7.794, 11.836, 14.682, 15.77, 15.758, 15.147]}, "each_cells_hse06_gap_between_levels_at_gamma_ev": [0.691, 0.804, null, 0.764, 0.543, 0.504], "hse06_shift_of_the_spectrum_ev": 0.265, "each_cells_refractive_index": [4.138, 4.409, 4.895, 4.245, 4.572, 4.494], "notes_on_the_results": {"why_null": "Values of youngs_modulus_gpa and reuss_lower_bound_on_youngs_modulus_gpa that aren't known to be sound are left out.", "remarks": ["Cell 1 gave no response to a field. As VASP had left it, its gap in r²SCAN is under 0.25 eV on the spectrum's finer mesh, which is too narrow for a finite field, and its response is left out.", "Cell 3 gave no response to a field. As VASP had left it, its gap in r²SCAN is under 0.25 eV, which is too narrow for a finite field.", "Cell 4 gave no response to a field. The electrons didn't reach self-consistency.", "HSE06's highest filled and lowest empty levels at Γ may be a defect's.", "HSE06's shift is how much further apart it puts the six levels on each side of the gap, on average, than r²SCAN does.", "Tauc's line is fitted to the cells' mean r²SCAN spectrum of independent electrons, raised by HSE06's shift, where α is 100,000 to 400,000 cm⁻¹.", "The cells that have a spectrum have a mean density of 5.407 g/cm³.", "These cells' mean spectrum absorbs at the index's wavelength (α is about 60,000 cm⁻¹), so that figure is the real part."]}, "run_times": ["melt and quench on a learned NEP in LAMMPS, and an anneal on PET-MAD-S 1.6, 6 runs (96 to 104 atoms): 795 to 1,562 s each on 4 vCPUs (AMD EPYC, Intel Xeon).", "r²SCAN+rVV10 relaxation in our DFT code, 6 runs (96 to 104 atoms): 106 to 303 s each on 8 vCPUs (AMD EPYC).", "r²SCAN optical spectrum and HSE06 levels in our DFT code, 6 runs (96 to 104 atoms): 115 to 163 s each on 16 vCPUs (AMD EPYC)."]}